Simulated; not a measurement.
{"formula": "La10In3Sb3", "space_group": "P-62m", "property": "electric field gradients and quadrupole couplings", "method": {"name": "r²SCAN", "program": "dft", "known_error": "In our tests on 74 crystals, none a known magnet or with a U, 83 quadrupole couplings lay typically 10% from the measured ones, but small ones can be far off, and in four salts with nearly degenerate d orbitals Fe's Mössbauer splittings were mostly 1.6 to 3 times too large."}, "notes": ["The gradients are for atoms at rest. Vzz is the tensor's principal value of largest size. A coupling is the size of eQVzz/h, for the isotope's tabulated quadrupole moment Q (Stone, IAEA, INDC(NDS)-0833, 2021). A site's number counts its element's sites in the structure's order.", "Spin–orbit coupling is left out, which can move the gradients at and beside In and Sb. In our tests it moved some heavy elements' by next to nothing, and Bi's in Bi₂Se₃ by over half.", "At La1, La2, La3 and In, a coarser mesh of k-points may change the gradient by up to a quarter, or by 0.04 × 10²¹ V/m² where it is small.", "The remaining notes are on the crystal's structure and ground state.", "r²SCAN can give a metal moments that are too large, or that the real one lacks, and can choose the wrong order."], "caution": "Some of these results are doubtful; see the notes after them.", "values": {"sites": {"La1": {"Vzz_1e21_V_per_m2": -10.1, "asymmetry": 0.33, "isotope": "139La", "quadrupole_coupling_size_MHz": 50.5, "highest_NQR_line_MHz": 10.7}, "La2": {"Vzz_1e21_V_per_m2": -8.79, "asymmetry": 0.93, "isotope": "139La", "quadrupole_coupling_size_MHz": 43.8, "highest_NQR_line_MHz": 8.51}, "La3": {"Vzz_1e21_V_per_m2": 12.5, "asymmetry": 0.03, "isotope": "139La", "quadrupole_coupling_size_MHz": 62.3, "highest_NQR_line_MHz": 13.3}, "In": {"Vzz_1e21_V_per_m2": 2.83, "asymmetry": 0.32, "isotope": "115In", "quadrupole_coupling_size_MHz": 52.9, "highest_NQR_line_MHz": 8.74}, "Sb": {"Vzz_1e21_V_per_m2": -6.42, "asymmetry": 0.87, "Vzz_axis": "at right angles to c", "isotope": "121Sb", "quadrupole_coupling_size_MHz": 84.3, "highest_NQR_line_MHz": 22.8}}}, "structure": {"cell": {"a": 9.622, "c": 6.836}, "sites": [["La", "3f", 0.2672, 0, 0], ["La", "3g", 0.7438, 0, 0.5], ["La", "4h", "1/3", "2/3", 0.2693], ["In", "3f", 0.62, 0, 0], ["Sb", "3g", 0.3814, 0, 0.5]], "relaxed_in": "r²SCAN", "starting_structure": "a calculated one from the Alexandria database"}, "ground_state": {"method": "r²SCAN", "program": "dft", "energy_above_hull_meV_per_atom": 35, "magnetic_order": "antiferromagnetic", "kind_of_order_is_decided_in_this_method": false}, "notes_on_the_results": {"notes": ["By Löwdin's projections, Sb's p orbital along the axis of Vzz holds 1.25 electrons, and the two across it 1.24 each on average. These counts move charge from anions to cations, so they compare only between sites with like neighbours, and to about 0.03 electron. In our tests an imbalance of under 0.2 electron followed the gradient poorly.", "The gradients are those of the magnetic state, whose order, uneven filling of the orbitals or slight distortion can give a site a gradient or an asymmetry that the structure's symmetry forbids. Where it makes a site's atoms differ, the largest is given. Vzz runs from −8.79 to −8.24 at La2 and from +2.48 to +2.83 at In. An NQR line leaves out the hyperfine field of that order, which would split it.", "Where the asymmetry is near 1, Vzz's sign and axis say little.", "The remaining notes are on the crystal's structure and ground state.", "The magnetic order is undecided, since the lowest states are too close to rank with confidence."]}, "run_times": {"this_property": ["r²SCAN single point with electric field gradients, 2 runs (32 atoms, spin-polarised): 18 min (60 k-points) and 24 min (108 k-points) on 16 vCPUs (Intel Xeon).", "r²SCAN single point (32 atoms, 144 k-points, spin-polarised): 27 min on 16 vCPUs (Intel Xeon).", "Together these used 19 vCPU-hours."]}}